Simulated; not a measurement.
{"formula": "MgZn2S3", "space_group": "Imm2", "property": "point defect", "of": {"defect": "Al on Zn's site"}, "method": {"name": "DD-RSH-CAM supercell at one k-point, with the atoms held where r²SCAN left them after a search in PBEsol, and corrected for its size", "program": "VASP 6.6.1, with our DFT code for the band gap and the permittivities, and pydefect 0.10.1 for the correction", "known_error": "Seventeen donors' levels were 0.19 eV from measured ones on average, but the six deeper than 0.1 eV were 0.4 off and the worst 1.7."}, "notes": ["Charges from +1 to −1 were calculated, in a supercell of 48 atoms whose images lie 9.5 Å apart. There, at one mean-value k-point, away from Γ, VASP relaxed twelve defect structures with PBEsol, and then, with r²SCAN, the best at each charge that the defect held. A relaxation stops, often at its first step in the second functional, once it is predicted to gain under 4 meV more in the first or 8 meV in the second, and that gain is counted. One that runs out of steps may have up to 50 meV left. The size correction (after Kumagai and Oba) uses a static permittivity of 7.7 to 7.9 by axis.", "Only the nearest neighbours are listed, so longer bonds may be left out.", "The remaining notes are on the crystal's structure and ground state.", "The gap in r²SCAN is typically 20 to 30% too narrow, by our tests."], "caution": "Some of these results are doubtful; see the notes after them.", "values": {"host_band_gap_eV": 4.52, "stable_charges": [1, -1], "further_charges_may_be_stable": true, "transition_levels": [{"charges": "+1/-1", "above_valence_band_eV": 4.36, "below_conduction_band_eV": 0.16}]}, "structure": {"cell": {"a": 3.869, "b": 11.63, "c": 5.489}, "sites": [["Mg", "2a", 0, 0, 0], ["Zn", "4d", 0, 0.3315, 0.001], ["S", "2b", 0, 0.5, 0.2335], ["S", "4d", 0, 0.1716, 0.2585]], "relaxed_in": "r²SCAN", "starting_structure": "a calculated one from the Alexandria database"}, "ground_state": {"method": "r²SCAN", "program": "our DFT code", "energy_above_hull_meV_per_atom": 21, "magnetic_order": "none"}, "notes_on_the_results": {"notes": ["VASP then ran DD-RSH-CAM on three of the defect's structures and on the perfect cell, with the atoms held. Those are the states that were stable in r²SCAN or might become so, and the hybrid hasn't tested any other charge. The valence-band top is the perfect cell's highest level, moved by r²SCAN's step from its k-point to the true top, and the gap of 4.5 eV is DD-RSH-CAM's by our DFT code. DD-RSH-CAM's share of exact exchange falls from 100% at short range to 21% at long range, which is the inverse of the crystal's electronic permittivity, and is half way between at 0.4 Å.", "As the Fermi level rises through the gap, the defect's charge goes from +1 to −1. (+1/−1) lies 4.36 eV above the valence-band top and 0.16 eV below the conduction-band bottom. It takes more than one electron at once (negative U), and there the charge 0 lies 0.11 eV higher by a hydrogen-like estimate.", "Counting from the valence-band top, the study from r²SCAN's energies, in HSE06's gap of 3.7 eV, has (+1/0) shallow, about 0.052 eV from the conduction-band bottom by a hydrogen-like model.", "At a charge of +1, it has 4 S at 2.27 Å, where Zn had 4 S at 2.34 Å. At a charge of −1, it has 3 S at 2.33 to 2.36 Å and 2 Mg at 2.79 Å, where Zn had 4 S at 2.34 Å (of which 1 S is now 3.38 Å away), and lies 1.2 Å off the site.", "A charge of 0 came out stable in r²SCAN, and here its energy is only an estimate, so the level that skips it may be false.", "Another form of this crystal is 4 meV per atom lower, so this one may be unstable to a distortion that this supercell can't hold."]}, "run_times": {"this_property": ["Our DFT code, r²SCAN DFPT permittivity and Born charges with their ground state (6 atoms, 72 k-points, further k-points of its own for the field's response): 30 s on 4 vCPUs (AMD EPYC).", "Our DFT code, RPA@r²SCAN dielectric matrix at one q-point with its ground state (6 atoms, 9 k-points, 1,108 empty bands, 150 eV screening cutoff): 28 s on 16 vCPUs (AMD EPYC).", "Our DFT code, DD-RSH-CAM single point (6 atoms, 48 k-points): 23 s on 16 vCPUs (AMD EPYC).", "Our DFT code, r²SCAN single point (6 atoms, 72 k-points): 8 s on 4 vCPUs (AMD EPYC).", "Our DFT code, HSE06 single point (6 atoms, 48 k-points): 18 s on 16 vCPUs (AMD EPYC).", "Our DFT code, r²SCAN single point with band energies (6 atoms, 144 k-points, bands at 4 k-points): 8 s on 4 vCPUs (AMD EPYC).", "Our DFT code, r²SCAN DFPT Γ-point phonons, permittivity and Born charges with their ground state (6 atoms, 72 k-points, further k-points of its own for the field's response): 30 s on 4 vCPUs (AMD EPYC).", "pydefect, finite-size charge corrections, 16 runs: 2 s each on 4 vCPUs, summing to 32 s.", "Its runs, timed or not, include those on the perfect crystal, and the semilocal search for the defect's structures."]}}